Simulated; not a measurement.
{"formula": "Co2RhTa4Se12", "space_group": "C2/m", "property": "orbital make-up of the electronic states", "method": {"name": "r²SCAN+rVV10, with Löwdin's projections of the states", "program": "our DFT code", "known_error": "In our tests on 61 crystals, our DFT code and VASP agreed within 0.05 eV on a centre and 1 point on a share nine times in ten, but another choice of orbitals often changes a share by 10 to 60% of itself, and typically moves a centre by 0.1 eV, or by 0.3 for an early metal's d and 0.7 for a metal's p."}, "notes": ["Our DFT code projects the states on free atoms' orbitals, made orthogonal by Löwdin's method, and our own script averages over energy, so counts and shares are approximate.", "A shell's centre is the mean energy of the middle 80% of its filled states, over all its element's atoms, and its marks are the means around their 10% and 90% points. Its count includes its share of the bonds, so a formally empty shell has one too.", "Energies are from the Fermi level, and states are counted down to −12 eV, or −17 for Ta 5d and Se 4p. A shell may have gaps between its marks, so its centre is a mean and needn't be a level. Weight in a distant band can pull a mark far out, and the centre too.", "Densities of states are of both spins, and are converged to about 5%, except beside narrow peaks and in dips. Those at the Fermi level are averaged over about 0.1 eV, so beside a steep edge they take in its tail.", "The rest of the states lies in shells that aren't named, such as most elements' outer s, or in no orbital, as between the atoms. Most metals' empty p shells aren't projected on, so their neighbours' counts and shares take in part of that weight.", "These states are calculated without spin–orbit coupling, which would split Se 4p and Ta 5d.", "The remaining notes are on the crystal's structure and ground state.", "r²SCAN puts the magnetic metals Cr, Fe and Co too low in energy beside many of their compounds, so this crystal's energy above the hull may be too high."], "structure": {"cell": {"a": 13.209, "b": 3.382, "c": 19.196, "beta": 110.21}, "sites": [["Co", "4i", 0.2308, 0, 0.2832], ["Rh", "2a", 0, 0, 0], ["Ta", "4i", 0.2549, 0, 0.5951], ["Ta", "4i", 0.3775, 0, 0.8528], ["Se", "4i", 0.0362, 0, 0.8846], ["Se", "4i", 0.1312, 0, 0.4493], ["Se", "4i", 0.1925, 0, 0.0719], ["Se", "4i", 0.1863, 0, 0.7643], ["Se", "4i", 0.3813, 0, 0.3948], ["Se", "4i", 0.4, 0, 0.7215]], "relaxed_in": "r²SCAN+rVV10", "starting_structure": "a calculated one from the Open Quantum Materials Database"}, "values": {"filled_shells": {"Co 3d": {"electrons_per_atom": 7.8, "centre_eV": -1.78, "lower_mark_eV": -4.0, "upper_mark_eV": -0.7}, "Rh 4d": {"electrons_per_atom": 8.1, "centre_eV": -2.14, "lower_mark_eV": -4.5, "upper_mark_eV": -0.5}, "Ta 5d": {"electrons_per_atom": 3.9, "centre_eV": null, "lower_mark_eV": null, "upper_mark_eV": -0.8}, "Se 4p": {"electrons_per_atom": 4.3, "centre_eV": -3.32, "lower_mark_eV": -5.6, "upper_mark_eV": -1.0}}, "states_at_the_fermi_level_per_eV_per_atom": 0.15, "mean_states_per_eV_per_atom_in_ranges_from_the_fermi_level": {"−1.5 to 0 eV": 0.85, "−0.3 to 0 eV": 0.23, "0 to 0.3 eV": 0.15, "0 to 1.5 eV": 0.28}, "shares_at_the_fermi_level_percent": {"Se 4p": 34, "Ta 5d": 27, "Rh 4d": 23, "Co 3d": 11, "the rest": 5}, "states_at_the_fermi_level_per_eV_per_atom_of_its_element": {"Co 3d": 0.15, "Rh 4d": 0.63, "Ta 5d": 0.19, "Se 4p": 0.079}}, "ground_state": {"method": "r²SCAN+rVV10", "program": "our DFT code", "energy_above_hull_meV_per_atom": 9, "magnetic_order": "none"}, "notes_on_the_results": {"notes": ["Part of Ta 5d lies far down, among the s bands, which pull its lower mark down to −9.1 eV, and can pull its centre too, which comes out at −3.22 eV, so neither is given as a value.", "Within 1.5 eV of the Fermi level the density of states, per eV and atom and averaged over about 0.1 eV, is highest (1.28) at −1.05 eV. Within 1.5 eV of the Fermi level it is lowest (0.12) at +0.40 eV."]}, "run_times": {"this_property": ["Our DFT code, r²SCAN+rVV10 single point with density of states (19 atoms, 11×11×11 k-mesh, 20×20×20 k-mesh for the density of states): 12 min on 16 vCPUs (AMD EPYC)."]}}